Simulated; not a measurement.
{"formula": "MgPSeS2", "space_group": "C2/m", "property": "point defect", "of": {"defect": "Se vacancy"}, "method": {"name": "HSE06 supercell at one k-point, with the atoms held where r²SCAN+rVV10 left them after a search in PBEsol, and corrected for its size", "program": "VASP 6.6.1, with our DFT code for the band gap and the permittivities, and pydefect 0.10.1 for the correction", "known_error": "Seven anion vacancies' levels were 0.5 eV from measured ones on average."}, "notes": ["Charges from +2 to −4 were calculated, in a supercell of 50 atoms whose images lie 10.6 Å apart. There, at one mean-value k-point, away from Γ, VASP relaxed 16 defect structures with PBEsol, and then, with r²SCAN+rVV10, the best at each charge that the defect held. A relaxation stops, often at its first step in the second functional, once it is predicted to gain under 4 meV more in the first or 8 meV in the second, and that gain is counted. One that runs out of steps may have up to 50 meV left. The size correction (after Kumagai and Oba) uses a static permittivity of 4.5 to 9.5 by axis.", "Only the nearest neighbours are listed, so longer bonds may be left out.", "The remaining notes are on the crystal's structure and ground state.", "The gap in r²SCAN+rVV10 is typically 20 to 30% too narrow, by our tests."], "caution": "Some of these results are doubtful; see the notes after them.", "values": {"host_band_gap_eV": 3.45, "stable_charges": null, "transition_levels": [{"charges": "+2/+1", "above_valence_band_eV": 0.14, "below_conduction_band_eV": 3.31}, {"charges": "+1/0", "above_valence_band_eV": 0.31, "below_conduction_band_eV": 3.14}, {"charges": "0/-2", "above_valence_band_eV": null, "below_conduction_band_eV": null}]}, "structure": {"cell": {"a": 6.222, "b": 10.607, "c": 6.987, "beta": 106.26}, "sites": [["Mg", "4g", 0, 0.1696, 0], ["P", "4i", 0.4397, 0, 0.836], ["Se", "4i", 0.2545, 0, 0.2606], ["S", "8j", 0.2409, 0.3385, 0.239]], "relaxed_in": "r²SCAN+rVV10", "starting_structure": "a calculated one from the Open Quantum Materials Database"}, "ground_state": {"method": "r²SCAN+rVV10", "program": "our DFT code", "energy_above_hull_meV_per_atom": 5, "magnetic_order": "none"}, "notes_on_the_results": {"notes": ["VASP then ran HSE06 on seven of the defect's structures and on the perfect cell, with the atoms held. Those are the states that were stable in r²SCAN or might become so, and the hybrid hasn't tested any other charge. The valence-band top is the perfect cell's highest level, moved by r²SCAN's step from its k-point to the true top, and the gap of 3.4 eV is HSE06's by our DFT code.", "The study in r²SCAN has these doubts. At a charge of −2, but for the move of the conduction-band bottom to HSE06's, electrons are bound hardly more deeply than in the perfect crystal, if at all, and may lie on the host. So that charge isn't counted. Whether a charge more negative than 0 is stable isn't known, since that turns on an energy that this method can't give. The hybrid ran only on its structures, so a level beside a charge of −2 isn't settled here either.", "As the Fermi level rises through the gap, the defect's charge seems to go from +2 to +1, then 0, then −2. (+2/+1) lies 0.14 eV above the valence-band top and 3.31 eV below the conduction-band bottom. (+1/0) lies 0.31 eV above the valence-band top and 3.14 eV below the conduction-band bottom. (0/−2) isn't settled, and came out 3.04 eV above the valence-band top and 0.41 eV below the conduction-band bottom. It takes more than one electron at once (negative U), and there the charge −1 lies 0.11 eV higher.", "Counting from the valence-band top, the study from r²SCAN+rVV10's energies, in the same gap, has (+1/0) at 0.38 eV; (0/−2) at 2.96 eV. Not all of that study's levels are settled.", "At a charge of 0, one S atom nearby moves 3.5 Å, into the empty site, and then has 1 P at 2.11 Å and 1 Mg at 2.57 Å. At a charge of +1, with one unpaired electron and 76% of the atoms' spin on one P and two S, one S atom nearby moves 3.5 Å, into the empty site, and then has 1 P at 2.02 Å. At a charge of −2, its nearest P (at first 2.19 Å away) moves about 0.15 Å inwards. At a charge of +2, its nearest P (at first 2.19 Å away) moves about 0.9 Å outwards, and one P and one Se have formed a bond of 2.41 Å.", "That near the valence-band top, and at so high a charge, (+2/+1) may not lie in the gap at all, given the error of the correction for the cell's size.", "The charge +1 is stable by only 0.08 eV, which is within this method's error, so it may not be stable at all. HSE06 often makes so wide a gap too narrow, by a few tenths of an eV or, in the widest, by over 2 eV, so levels may lie further from one edge or both than is given, and one just inside the true gap may be missed."]}, "run_times": {"this_property": ["Our DFT code, r²SCAN single point, 2 runs (10 atoms): 9 s (45 k-points) and 19 s (180 k-points) on 4 vCPUs (AMD EPYC).", "Our DFT code, r²SCAN single point with band energies (10 atoms, 45 k-points, bands at 99 k-points): 7 s on 16 vCPUs (AMD EPYC).", "Our DFT code, r²SCAN single point with band energies, 2 runs (10 atoms, 45 k-points): 10 s (bands at 11 k-points) and 13 s (bands at 33 k-points) on 4 vCPUs (AMD EPYC).", "Our DFT code, HSE06 single point with band energies (10 atoms, 45 k-points, bands at 3 k-points): 38 s on 16 vCPUs (AMD EPYC).", "Our DFT code, r²SCAN single point with band energies (10 atoms, 100 k-points, bands at 4 k-points): 13 s on 4 vCPUs (Intel Xeon).", "Our DFT code, r²SCAN DFPT Γ-point phonons, permittivity and Born charges with their ground state (10 atoms, 84 k-points, further k-points of its own for the field's response): 57 s on 16 vCPUs (Intel Xeon).", "pydefect, finite-size charge corrections, 26 runs: 2 to 3 s each on 4 vCPUs, summing to 62 s.", "Its runs, timed or not, include those on the perfect crystal, and the semilocal search for the defect's structures."]}}